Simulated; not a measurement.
{"formula": "Mn2CrVSe6", "space_group": "R3", "property": "electric field gradients and quadrupole couplings", "method": {"name": "r²SCAN", "program": "dft", "known_error": "In our tests on 74 crystals, none a known magnet or with a U, 83 quadrupole couplings lay typically 10% from the measured ones, but small ones can be far off, and in four salts with nearly degenerate d orbitals Fe's Mössbauer splittings were mostly 1.6 to 3 times too large."}, "notes": ["The gradients are for atoms at rest. Vzz is the tensor's principal value of largest size. A coupling is the size of eQVzz/h, for the isotope's tabulated quadrupole moment Q (Stone, IAEA, INDC(NDS)-0833, 2021). A site's number counts its element's sites in the structure's order.", "The gradients are those of the magnetic state, whose order, uneven filling of the orbitals or slight distortion can give a site a gradient or an asymmetry that the structure's symmetry forbids. Where it makes a site's atoms differ, the largest is given. An NQR line leaves out the hyperfine field of that order, which would split it.", "The remaining notes are on the crystal's structure and ground state.", "Without a U, r²SCAN can turn an insulating sulfide or selenide with moments into a metal, as r²SCAN did GaV₄S₈ in our tests, though most such metals had no gap in HSE06 either.", "r²SCAN can give a metal moments that are too large, or that the real one lacks, and can choose the wrong order."], "caution": "Some of these results are doubtful; see the notes after them.", "structure": {"cell": {"a": 6.445, "c": 17.142}, "sites": [["Mn", "3a", 0, 0, 0], ["Mn", "3a", 0, 0, 0.5001], ["Cr", "3a", 0, 0, 0.1885], ["V", "3a", 0, 0, 0.6902], ["Se", "9b", -0.002, 0.686, 0.5947], ["Se", "9b", 0.0223, 0.353, 0.7618]], "relaxed_in": "r²SCAN", "starting_structure": "a calculated one from the Alexandria database"}, "values": {"sites": {"Mn1": {"Vzz_1e21_V_per_m2": 0.05, "asymmetry": 0.0, "isotope": "55Mn", "quadrupole_coupling_size_MHz": 0.39, "highest_NQR_line_MHz": 0.117}, "Mn2": {"Vzz_1e21_V_per_m2": 0.17, "asymmetry": 0.0, "isotope": "55Mn", "quadrupole_coupling_size_MHz": 1.32, "highest_NQR_line_MHz": 0.396}, "Cr": {"Vzz_1e21_V_per_m2": 0.31, "asymmetry": 0.0, "isotope": "53Cr", "quadrupole_coupling_size_MHz": 1.12, "highest_NQR_line_MHz": 0.559}, "V": {"Vzz_1e21_V_per_m2": 0.82, "asymmetry": 0.0, "Vzz_axis": "along c", "isotope": "51V", "quadrupole_coupling_size_MHz": 1.03, "highest_NQR_line_MHz": 0.221}, "Se1": {"Vzz_1e21_V_per_m2": -13.7, "asymmetry": 0.85}, "Se2": {"Vzz_1e21_V_per_m2": -12.7, "asymmetry": 0.99}}}, "ground_state": {"method": "r²SCAN", "program": "dft", "energy_above_hull_meV_per_atom": 49, "magnetic_order": "ferromagnetic"}, "notes_on_the_results": {"notes": ["By Löwdin's projections, V's d orbitals hold 3.71 electrons, and dxy + dx²−y² − (dxz + dyz)/2 − dz² is +0.04, with z along the axis of Vzz. These counts move charge from anions to cations, so they compare only between sites with like neighbours, and to about 0.03 electron. A positive imbalance makes Vzz more positive, but uneven p orbitals, which aren't counted, often outweigh it.", "At Mn1, Mn2, Cr, Se1 and Se2, a coarser mesh of k-points may change the gradient by up to a quarter, or by 0.04 × 10²¹ V/m² where it is small.", "Where the asymmetry is near 1, Vzz's sign and axis say little.", "The remaining notes are on the crystal's structure and ground state.", "The Mn and V ions lie on a symmetry axis and, by a rough count from the net moment, may have their d level partly filled, and no run started from a Jahn–Teller distortion that alternates from ion to ion. So r²SCAN could have missed a gap that needs such a distortion, or an order of the orbitals or charges."]}, "run_times": {"this_property": ["r²SCAN single point with electric field gradients, 2 runs (10 atoms, spin-polarised): 2.0 min (10×10×10 k-mesh) and 3.9 min (13×13×13 k-mesh) on 16 vCPUs (AMD EPYC).", "r²SCAN single point (10 atoms, 448 k-points, spin-polarised): 60 s on 16 vCPUs (AMD EPYC).", "Together these used 1.8 vCPU-hours."]}}